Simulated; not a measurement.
{"formula": "La2MgGeO6", "space_group": "R-3", "property": "point defect", "of": {"defect": "La on Mg's site"}, "method": {"name": "DD-RSH-CAM supercell at one k-point, with the atoms held where r²SCAN left them after a search in PBEsol, and corrected for its size", "program": "VASP 6.6.1, with our DFT code for the band gap and the permittivities, and pydefect 0.10.1 for the correction", "known_error": "This sort of defect wasn't checked systematically, but donors' levels deeper than 0.1 eV were 0.4 eV from measured ones on average, and anion vacancies' 0.2 eV."}, "notes": ["Charges from +1 to −3 were calculated, in a supercell of 70 atoms whose images lie 9.5 Å apart. There, at one mean-value k-point, away from Γ, VASP relaxed 18 defect structures with PBEsol, and then, with r²SCAN, the best at each charge that the defect held. A relaxation stops, often at its first step in the second functional, once it is predicted to gain under 4 meV more in the first or 8 meV in the second, and that gain is counted. One that runs out of steps may have up to 50 meV left. The size correction (after Kumagai and Oba) uses a static permittivity of 22 to 33 by axis.", "This La has its usual valence at a charge of +1, so at −2 and −3 the last electrons may be trapped on the host's atoms beside it. Only the nearest neighbours are listed, so longer bonds may be left out.", "In our tests on nine oxides of Zn, Cd or main-group metals, DD-RSH-CAM's gap was always wider than the measured one, by 0.7 eV on average. So this gap may be too wide, and levels may lie nearer one edge or both than is given.", "The remaining notes are on the crystal's structure and ground state.", "The gap in r²SCAN is typically 20 to 30% too narrow, by our tests."], "caution": "Some of these results are doubtful; see the notes after them.", "values": {"host_band_gap_eV": 7.09, "stable_charges": null, "transition_levels": [{"charges": "+1/0", "above_valence_band_eV": null, "below_conduction_band_eV": null}, {"charges": "0/-1", "above_valence_band_eV": null, "below_conduction_band_eV": null}, {"charges": "-1/-2", "above_valence_band_eV": null, "below_conduction_band_eV": null}, {"charges": "-2/-3", "above_valence_band_eV": null, "below_conduction_band_eV": null}]}, "structure": {"cell": {"a": 5.521, "c": 13.334}, "sites": [["La", "6c", 0, 0, 0.2506], ["Mg", "3a", 0, 0, 0], ["Ge", "3b", 0, 0, 0.5], ["O", "18f", 0.0148, 0.4494, 0.2477]], "relaxed_in": "r²SCAN", "starting_structure": "a measured one from the Crystallography Open Database"}, "ground_state": {"method": "r²SCAN", "program": "our DFT code", "energy_above_hull_meV_per_atom": 0, "magnetic_order": "none"}, "notes_on_the_results": {"notes": ["VASP then ran DD-RSH-CAM on six of the defect's structures and on the perfect cell, with the atoms held. Those are the states that were stable in r²SCAN or might become so, and the hybrid hasn't tested any other charge. The valence-band top is the perfect cell's highest level, moved by r²SCAN's step from its k-point to the true top, and the gap of 7.1 eV is DD-RSH-CAM's by our DFT code. DD-RSH-CAM's share of exact exchange falls from 100% at short range to 23% at long range, which is the inverse of the crystal's electronic permittivity, and is half way between at 0.3 Å.", "The study in r²SCAN has these doubts. At a charge of 0 the electron settles on La, whose empty 4f levels r²SCAN puts too low, so that charge's energy and levels aren't settled. The closed shell at a charge of −1 came out unstable beside a stable open one, from whose structure it wasn't started. So a lower form or spin of it may have been missed, and its energy and levels aren't settled. Whether a charge more negative than 0 is stable isn't known, since that turns on an energy that this method can't give. The hybrid ran only on its structures, so a level beside a charge of 0 and −1 isn't settled here either.", "As the Fermi level rises through the gap, the defect's charge seems to go from +1 to 0, then −1, then −2, then −3. (+1/0) isn't settled, and came out 6.16 eV above the valence-band top and 0.93 eV below the conduction-band bottom. (0/−1) isn't settled, and came out 6.49 eV above the valence-band top and 0.61 eV below the conduction-band bottom. (−1/−2) isn't settled, and came out 6.58 eV above the valence-band top and 0.52 eV below the conduction-band bottom. (−2/−3) isn't settled, and came out 6.67 eV above the valence-band top and 0.43 eV below the conduction-band bottom.", "Counting from the valence-band top, the study from r²SCAN's energies, in HSE06's gap of 6.0 eV, has (+1/0) at 4.94 eV; (0/−2) unsettled at 5.70 eV; (−2/−3) at 5.80 eV. That puts (+1/0) 1.06 eV and (−2/−3) 0.19 eV below HSE06's conduction-band bottom. That study's energy at a charge of 0 isn't plain r²SCAN's, whose self-interaction tends to spread a carrier. The trapped electron's energy is taken from its orbital, as calculated in the same structure without that carrier. Not all of that study's levels are settled.", "At a charge of +1, it has 6 O at 2.24 Å, where Mg had 6 O at 2.04 Å. At a charge of 0, with one unpaired electron and 79% of the atoms' spin on three La, it has 6 O at 2.24 to 2.33 Å, where Mg had 6 O at 2.04 Å, and lies 0.3 Å off the site, and one O atom has moved 0.7 Å off its site. At a charge of −1, it has 6 O at 2.25 to 2.38 Å, where Mg had 6 O at 2.04 Å, and lies 0.4 Å off the site, and 2 O atoms have moved 0.6 to 0.7 Å off their sites. At a charge of −2, with one unpaired electron and 69% of the atoms' spin on three La, it has 6 O at 2.26 to 2.41 Å, where Mg had 6 O at 2.04 Å, and lies 0.4 Å off the site. At a charge of −3, it has 6 O at 2.31 to 2.44 Å and 1 La at 2.79 Å, where Mg had 6 O at 2.04 Å, and lies 0.5 Å off the site.", "With self-interaction taken out, the study in r²SCAN traps an electron 1.06 eV from the conduction-band bottom, at a charge of 0. Methods can differ by half an eV or more on such a carrier, even on one structure.", "Where La has a partly filled d or f shell, its levels are less sure, since its structures and spins are r²SCAN's, and a hybrid too can misplace such a shell. Much of the conduction-band bottom lies on La, whose 4f levels r²SCAN misplaces, so the defect's levels are less sure than usual.", "The remaining notes are on the crystal's structure and ground state.", "The crystal's relaxation began in space group R3 with 10 atoms in the primitive cell, and ended within 0.03 Å of the higher symmetry of space group R-3."]}, "run_times": {"this_property": ["Our DFT code, r²SCAN DFPT permittivity and Born charges with their ground state (10 atoms, 80 k-points, further k-points of its own for the field's response): 9 s on 16 vCPUs (AMD EPYC).", "Our DFT code, RPA@r²SCAN dielectric matrix at one q-point with its ground state (10 atoms, 4 k-points, 1,053 empty bands, 150 eV screening cutoff): 8 s on 16 vCPUs (AMD EPYC).", "Our DFT code, DD-RSH-CAM single point (10 atoms, 50 k-points): 26 s on 16 vCPUs (AMD EPYC).", "Our DFT code, DD-RSH-CAM's screened stand-in single point with band energies (10 atoms, 50 k-points, bands at 3 k-points): 40 s on 16 vCPUs (AMD EPYC).", "Our DFT code, r²SCAN single point, 2 runs (10 atoms): 4 s (80 k-points) and 6 s (7×7×7 k-mesh) on 4 vCPUs (AMD EPYC).", "Our DFT code, HSE06 single point with band energies (10 atoms, 50 k-points, bands at 3 k-points): 28 s on 16 vCPUs (AMD EPYC).", "Our DFT code, r²SCAN single point with band energies (10 atoms, 162 k-points, bands at 4 k-points): 7 s on 4 vCPUs (AMD EPYC).", "Our DFT code, r²SCAN DFPT Γ-point phonons, permittivity and Born charges with their ground state (10 atoms, 80 k-points, further k-points of its own for the field's response): 17 s on 16 vCPUs (AMD EPYC).", "pydefect, finite-size charge corrections, 31 runs: 2 to 4 s each on 4 vCPUs (AMD EPYC), summing to 76 s.", "Its runs, timed or not, include those on the perfect crystal, and the semilocal search for the defect's structures."]}}